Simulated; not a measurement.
{"reaction": "BCl(OiPr)2 → B(OiPr)2 + Cl", "what": "Loss of Cl from chlorodiisopropoxyborane as a radical, in the gas", "ligands": {"OiPr": "isopropoxo"}, "about": "Each species is calculated as one uncharged molecule in vacuum, in its lowest form found, whatever its form in a real solid, liquid or vapour. Molecules are chosen to fill series, and some have never been made.", "series": ["Loss of Cl from MCl(OiPr)2 as a radical, in the gas", "Loss of X from B(OiPr)2X as a radical, in the gas", "Loss of Cl from BClZ2 as a radical, in the gas", "Loss of Cl from BClₙ(OiPr)₃₋ₙ as a radical, in the gas"], "method": {"program": "The DFT code, in Gaussian basis sets, with all electrons and scalar relativity (X2C).", "structures": "Shapes, conformers and spins were searched with the learned potential OrbMol-v2. The lowest few of each spin were then relaxed in PBE0-D3(BJ), which also gave the harmonic vibrations. That used x2c-TZVPPall on C and H, and the energies' basis on other atoms.", "energies": "Single points on those structures, each with a search for lower electronic states, in x2c-TZVPPall (quadruple zeta from K on) with added diffuse functions, and with no counterpoise correction. Open shells are unrestricted, and so is a singlet where that lowers it. Each species has the spin that is lowest in ωB97M-V, which is the main method. ωB97M(2) is a double hybrid.", "CCSD(T)": "On restricted Hartree–Fock orbitals, in x2c-TZVPPall, plus MP2's change on going to x2c-QZVPPall with added diffuse functions. Hf to Hg instead have cc-pwCVTZ-PP and cc-pwCVQZ-PP, with core potentials. The valence is correlated, with any shells just under it, and the rest is frozen. It isn't extrapolated to a complete basis.", "thermal_terms": "An ideal gas at 1 bar, of rigid rotors with PBE0-D3(BJ)'s unscaled harmonic vibrations. The entropy of modes under about 100 cm⁻¹ is damped by Grimme's formula. Only one conformer counts, so entropies and free energies of floppy molecules are rough. All the methods share these terms, and the spin–orbit shift.", "charges_and_bond_orders": "Intrinsic charges and spin populations come from the DFT code's own form of intrinsic atomic orbitals, and bond orders are Wiberg–Mayer indices in similar orbitals.", "spin_orbit_coupling": "Only degenerate radicals' first-order lowering is counted, from their PBE0 orbitals, or for a free atom from the DFT code's built-in PBE atom."}, "check_against_measurements": "This reaction counts as unchecked, as the check had too few cases like it. On 36 measured main-group bond enthalpies (nearly all to H, halogens or alkyls, and none of them to Ga or In), ωB97M-V is off by a mean of 10 kJ/mol (3.1%), and passes the marks that were set beforehand.", "check_of_the_search": "Of 139 random reactions that were searched again, with 2.5 times the effort and other random starts, 0 of 263 species and 2 of 32 saddles came out over 4 kJ/mol lower. The largest fall in a barrier was 41 kJ/mol (13%). The reaction enthalpies moved by a mean of 0.1 kJ/mol (0.04%). That leaves out 1 whose repeat hadn't ended.", "products_less_reactants": {"enthalpy_at_298_K_kJ_per_mol": {"ωB97M-V": 524.4, "PBE0-D3(BJ)": 505.9, "r²SCAN-D4": 501.9, "ωB97M(2)": 516.3, "CCSD(T)": 510.5}, "agreement": "The 5 values agree on its sign. They span 22 kJ/mol, or 4% of ωB97M-V's.", "its_parts_kJ_per_mol": {"ωB97M-V electronic energy": 533.7, "spin–orbit shift": -3.7, "PBE0-D3(BJ) zero-point energy": -9.5, "heating to 298 K": 3.9}, "PBE0-D3(BJ)_entropy_at_298_K_J_per_mol_K": 143, "ωB97M-V_Gibbs_energy_at_1_bar_kJ_per_mol": {"298 K": 482, "500 K": 452, "700 K": 422}, "D3(BJ)_dispersion's_part_of_PBE0's_value_kJ_per_mol": 9.3}, "the_broken_bond_in_PBE0-D3(BJ)": {"ligand": "Cl", "distances_Å": {"B–Cl": 1.78}, "bond_order": 1.07, "relaxed_force_constant_N_per_m": 309, "ligand's_intrinsic_charge_e": -0.16, "ligand's_Bader_charge_e": -0.73, "electronic_energy_to_part_the_unrelaxed_fragments_kJ_per_mol": 517, "their_relaxation_afterwards_kJ_per_mol": {"the rest": -3, "the ligand": 0}}, "ceilings_on_the_rate": {"method": "A rough ceiling, as no path was searched: the equilibrium constant, times the rate at which the two products would rejoin if every collision of hard spheres 5 Å across did so, and at most kT/h. A barrier to rejoining, a change of spin or the need to line up makes the real rate lower, perhaps by powers of ten. It's the forward rate alone, in the high-pressure limit, so a small molecule at a reactor's pressure can be far slower, and a surface far faster. The rates aren't checked against measurements, and an error of 10 kJ/mol changes one 8-fold at 300 °C. The methods share their entropies, whose error can be tenfold too, and isn't in the spread.", "200 °C": {"log10_of_the_rate_per_s": {"ωB97M-V": -40.5, "PBE0-D3(BJ)": -38.4, "r²SCAN-D4": -38.0, "ωB97M(2)": -39.6, "CCSD(T)": -38.9}, "spread_across_methods_in_powers_of_ten": 2.5, "in_ωB97M-V": {"set_by": "the products' parting", "ΔH_kJ_per_mol": 525, "log10_of_the_prefactor_of_exp(−ΔH/RT)_per_s": 17.5}}, "300 °C": {"log10_of_the_rate_per_s": {"ωB97M-V": -30.4, "PBE0-D3(BJ)": -28.7, "r²SCAN-D4": -28.3, "ωB97M(2)": -29.6, "CCSD(T)": -29.1}, "spread_across_methods_in_powers_of_ten": 2.0, "in_ωB97M-V": {"set_by": "the products' parting", "ΔH_kJ_per_mol": 525, "log10_of_the_prefactor_of_exp(−ΔH/RT)_per_s": 17.5}}, "400 °C": {"log10_of_the_rate_per_s": {"ωB97M-V": -23.3, "PBE0-D3(BJ)": -21.8, "r²SCAN-D4": -21.5, "ωB97M(2)": -22.6, "CCSD(T)": -22.2}, "spread_across_methods_in_powers_of_ten": 1.7, "in_ωB97M-V": {"set_by": "the products' parting", "ΔH_kJ_per_mol": 525, "log10_of_the_prefactor_of_exp(−ΔH/RT)_per_s": 17.5}}}, "species": [{"species": "BCl(OiPr)2", "name": "chlorodiisopropoxyborane", "formula": "C6H14BClO2", "spin": "singlet", "starts_relaxed": {"by the learned potential": 32, "by DFT, until clearly higher": 3}, "in_PBE0-D3(BJ)": {"bonds_to_the_centre": [{"ligand": "Cl", "count": 1, "distances_Å": {"B–Cl": 1.78}, "bond_order": 1.07, "relaxed_force_constant_N_per_m": 309, "ligand's_intrinsic_charge_e": -0.16}, {"ligand": "OiPr", "count": 2, "distances_Å": {"B–O": 1.345}, "bond_order": 1.14, "relaxed_force_constant_N_per_m": 655, "ligand's_intrinsic_charge_e": -0.18}], "angles_degrees": {"Cl–B–O": [116, 122], "O–B–O": [122]}, "centre's_charge_e": {"intrinsic": 0.51, "Bader": 2.29}, "dipole_moment_D": 2.56, "highest_filled_level_eV": -8.33, "orbital_gap_eV": 8.08, "zero_point_energy_kJ_per_mol": 536.1, "entropy_at_298_K_J_per_mol_K": 464, "strongest_harmonic_infrared_bands_[cm⁻¹,km/mol]": [[1157, 89], [1270, 452], [1369, 215], [1471, 493], [3139, 98]], "atoms_Å": "B 0.000 0.000 0.000; Cl -0.662 1.619 -0.334; C 2.598 -1.496 1.012; C 1.849 -1.534 -0.302; C 2.754 -1.788 -1.485; O 1.210 -0.270 -0.522; H 1.915 -1.311 1.841; H 3.102 -2.448 1.190; H 3.351 -0.705 0.994; H 1.076 -2.307 -0.255; H 3.253 -2.753 -1.380; H 2.184 -1.792 -2.414; H 3.516 -1.009 -1.552; C -2.672 -2.028 1.345; C -1.949 -0.701 1.343; C -1.742 -0.144 2.734; O -0.676 -0.912 0.728; H -2.114 -2.765 1.927; H -3.663 -1.917 1.788; H -2.788 -2.407 0.329; H -2.507 0.022 0.742; H -1.156 -0.840 3.338; H -1.217 0.811 2.693; H -2.703 0.015 3.226"}}, {"species": "B(OiPr)2", "name": "diisopropoxoboron", "formula": "C6H14BO2", "spin": "doublet", "⟨S²⟩_in_ωB97M-V": 0.752, "starts_relaxed": {"by the learned potential": 32, "by DFT, until clearly higher": 3}, "in_PBE0-D3(BJ)": {"bonds_to_the_centre": [{"ligand": "OiPr", "count": 2, "distances_Å": {"B–O": 1.34}, "bond_order": 1.22, "relaxed_force_constant_N_per_m": 653, "ligand's_intrinsic_charge_e": -0.17}], "angles_degrees": {"O–B–O": [122]}, "centre's_charge_e": {"intrinsic": 0.34, "Bader": 1.63}, "centre's_intrinsic_spin_population": 0.88, "dipole_moment_D": 1.0, "highest_filled_level_eV": -5.41, "orbital_gap_eV": 4.24, "zero_point_energy_kJ_per_mol": 526.6, "entropy_at_298_K_J_per_mol_K": 442, "strongest_harmonic_infrared_bands_[cm⁻¹,km/mol]": [[1145, 204], [1366, 191], [1480, 552], [1488, 203], [3137, 163]], "atoms_Å": "B 0.000 0.000 0.000; C -2.478 2.327 -0.466; C -2.081 0.919 -0.848; C -3.270 0.007 -1.043; O -1.269 0.381 0.200; H -1.596 2.954 -0.332; H -3.103 2.770 -1.243; H -3.041 2.320 0.469; H -1.484 0.944 -1.766; H -3.916 0.388 -1.836; H -2.946 -0.998 -1.314; H -3.853 -0.056 -0.122; C 2.203 -2.389 1.116; C 2.103 -0.914 0.796; C 2.990 -0.063 1.676; O 0.747 -0.503 0.992; H 1.548 -2.970 0.465; H 1.909 -2.571 2.152; H 3.227 -2.739 0.980; H 2.363 -0.749 -0.255; H 4.036 -0.351 1.555; H 2.890 0.992 1.418; H 2.715 -0.189 2.725"}}, {"species": "Cl", "name": "chlorine atom", "formula": "Cl", "smiles": "[Cl]", "spin": "doublet", "⟨S²⟩_in_ωB97M-V": 0.752}], "run_times": ["search over shapes, conformers and spins, with the learned potential OrbMol-v2, 2 runs (23 to 24 atoms): 52 to 95 s each on 4 vCPUs (AMD EPYC).", "PBE0-D3(BJ) relaxations and vibrations, in the DFT code, 2 runs (23 to 24 atoms): 233 to 275 s each on 8 vCPUs (AMD EPYC).", "single points in four functionals, with PBE0's charges and bond orders, in the DFT code, 2 runs (23 to 24 atoms): 100 to 126 s each on 8 vCPUs (AMD EPYC).", "PBE0-D3(BJ) relaxations and vibrations, in the DFT code (1 atoms): 5 s on 4 vCPUs (Intel Xeon).", "single points in four functionals, with PBE0's charges and bond orders, in the DFT code (1 atoms): 7 s on 4 vCPUs (Intel Xeon).", "CCSD(T) in a triple-zeta basis, and MP2 in a quadruple-zeta one, in the DFT code (24 atoms): 533 s on 32 vCPUs (AMD EPYC).", "CCSD(T) in a triple-zeta basis, and MP2 in a quadruple-zeta one, in the DFT code (23 atoms): 33 s on one H100.", "CCSD(T) in a triple-zeta basis, and MP2 in a quadruple-zeta one, in the DFT code (1 atoms): 4 s on 4 vCPUs (AMD EPYC).", "PBE0-D3(BJ) single points of the two unrelaxed fragments, in the DFT code (23 atoms): 9 s on 8 vCPUs (AMD EPYC)."]}